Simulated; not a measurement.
{"formula": "Nb3TeBr3Cl4", "space_group": "P3m1", "property": "effective masses", "method": {"name": "r²SCAN+rVV10 without spin–orbit coupling or phonons, as the bare bands' conductivity masses, averaged over each edge's carriers at 300 K", "program": "The DFT code and BoltzTraP2 26.3.1"}, "notes": ["A carrier's mass is the harmonic mean over directions.", "The distance to the next band is the least at one k-point, among the states within 0.1 eV of the edge."], "caution": "Some of these results are doubtful; see the notes after them.", "values": {"electron_mass_mₑ": 2.9, "electron_masses_by_direction_mₑ": {"in the ab plane": 5.9, "along c": 1.4}, "electron_density_of_states_mass_mₑ": 5.4, "effective_density_of_conduction_states_at_300_K_per_cm3": 3.1e+20, "conduction_bottom_at": "M", "distance_to_the_next_conduction_band_eV": 0.63, "hole_mass_mₑ": 11, "hole_masses_by_direction_mₑ": {"in the ab plane": 12, "along c": 9.3}, "hole_density_of_states_mass_mₑ": 12, "effective_density_of_valence_states_at_300_K_per_cm3": 1e+21, "valence_top_at": "M", "distance_to_the_next_valence_band_eV": 0.0}, "structure": {"cell": {"a": 7.05, "c": 6.592}, "sites": [["Nb", "3d", 0.1373, 0.8627, 0], ["Te", "1a", 0, 0, 0.3191], ["Br", "3d", 0.5017, 0.4983, 0.2179], ["Cl", "1b", "1/3", "2/3", 0.8009], ["Cl", "3d", 0.8345, 0.1655, 0.7648]], "relaxed_in": "r²SCAN+rVV10", "starting_structure": "a calculated one, made by putting other elements into a structure from the Materials Project or the Crystallography Open Database and relaxing it with the learned potential PET-OMat"}, "ground_state": {"method": "r²SCAN+rVV10", "program": "dft", "energy_above_hull_meV_per_atom": 15, "magnetic_order": "none"}, "notes_on_the_results": {"notes": ["The gap of these bands, 0.93 eV, is well under HSE06's with spin–orbit coupling, 1.59, so their edges may be other states than the real ones, or have other shapes.", "The remaining notes are on the crystal's structure and ground state.", "At its size, the gap in r²SCAN+rVV10 is typically 20 to 40% too narrow, by our tests, and can be under half the real one."], "on_the_method": {"known_error": "We have no test on bands as narrow as its holes', whose masses depend strongly on the functional, and whose real carriers often hop as small polarons."}}, "run_times": {"this_property": ["r²SCAN+rVV10 single point with band energies (11 atoms, 5×5×5 k-mesh, bands at 27 k-points): 23 s on 4 vCPUs (Intel Xeon).", "r²SCAN+rVV10 single point with band energies, 4 runs (11 atoms, 5×5×5 k-mesh): from 8 s (bands at 186 k-points) to 19 s (bands at 320 k-points) on 16 vCPUs (AMD EPYC), summing to 54 s.", "BoltzTraP2, band interpolation and Boltzmann transport (11 atoms, 3 bands, 332 irreducible k-points): 4 s on 4 vCPUs (AMD EPYC).", "Together these used 16 vCPU-minutes."]}}